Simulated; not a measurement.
{"formula": "CaLaPH2", "space_group": "Cmcm", "property": "refractive index and optical absorption", "method": {"name": "r²SCAN by independent particles, moved to HSE06's gap, without excitons, local fields, phonons or spin–orbit coupling", "program": "dft", "known_error": "In our tests on 54 crystals with direct gaps over 1.2 eV, it missed the refractive index measured below the gap by 3% on average, while Abbe numbers were about a quarter too high, and absorption near the edge was often only half the measured."}, "notes": ["r²SCAN misplaces the f levels of La, so the transitions from or to them are unreliable.", "The onsets share the error of HSE06's gap. In our tests on 150 semiconductors to which it gave 1 to 4 eV, HSE06 missed the measured gap by 0.3 eV on average, and was up to about 1 eV too narrow in ionic ones.", "Coordinates of k are in the reciprocal axes of the conventional cell."], "caution": "Some of these results are doubtful; see the notes after them.", "values": {"refractive_index_at_long_wavelengths": 2.93, "electronic_permittivity": 8.58, "refractive_index_at_589_nm": 3.55, "refractive_index_at_589_nm_by_polarisation": {"along a": 3.5, "along b": 3.73, "along c": 3.43}, "birefringence_at_long_wavelengths": 0.088, "birefringence_at_589_nm": 0.302, "abbe_number": null, "onset_of_direct_absorption_at_1_per_μm_eV": 1.44, "onset_above_band_gap_eV": 0.38, "onset_of_direct_absorption_at_10_per_μm_eV": 2.21, "direct_absorption_at_589_nm_per_μm": 7.8, "efficiency_of_an_ideal_solar_cell_0.5_μm_thick_by_direct_absorption_percent": 25.3}, "structure": {"cell": {"a": 4.004, "b": 11.962, "c": 7.432}, "sites": [["Ca", "4a", 0, 0, 0], ["La", "4c", 0, 0.2618, 0.25], ["P", "4c", 0, 0.5704, 0.25], ["H", "8f", 0, 0.1866, 0.5714]], "relaxed_in": "r²SCAN", "starting_structure": "a calculated one from the Alexandria database"}, "ground_state": {"method": "r²SCAN", "program": "dft", "energy_above_hull_meV_per_atom": 55, "magnetic_order": "none"}, "notes_on_the_results": {"notes": ["Every transition is moved up by 0.33 eV, which makes the least direct gap 1.11 eV, as in HSE06. The band gap in HSE06 is 1.06 eV, and without phonons nothing is absorbed between the two.", "The transition across r²SCAN's least direct gap, at the zone-boundary point k = (0, 1, 0), is allowed: its Kane energy 2|p|²/m is 1.01 eV, as a mean over polarisations (0.00 along a, 0.00 along b and 3.0 along c).", "Direct absorption that is under 1 per μm, but can still matter in a thick piece, begins at the least direct gap of 1.11 eV.", "Some polarisation reaches 1 per μm at 1.13 eV, and at 1.78 eV all of them do, a spread of 0.65 eV. By axis, it is first reached at 1.78 eV along a, 1.62 eV along b and 1.13 eV along c.", "Up to 8 eV, the mean ε₂, smoothed by 0.1 eV, has peaks of 10 at 3.0 eV and 12 at 3.7 eV.", "Light of 589 nm lies above the direct gap, so the index there is the real part of a complex one, which we haven't tested and which can change fast with the wavelength. The mean index rises by 0.2385 from 656 to 486 nm, for an Abbe number of 10.7, which doesn't count, since the crystal absorbs at or near those wavelengths.", "Sunlight (AM1.5G) offers 45.1 mA/cm² above the band gap of 1.06 eV, of which a film 500 nm thick on a mirror, with no reflection at its front, absorbs 35.9. With only the radiative loss of a perfect absorber with that gap, a film's efficiency would be 25.3%.", "The remaining notes are on the crystal's structure and ground state.", "At its size, the gap in r²SCAN is typically 20 to 40% too narrow, by our tests, and can be under half the real one."]}, "run_times": {"this_property": ["HSE06 single point with band energies (10 atoms, 96 k-points, bands at 1 k-point): 18 s on 16 vCPUs (Intel Xeon).", "r²SCAN single point with independent-particle optics (10 atoms, 225 k-points, 98 bands, k·p interpolation between the k-points): 84 s on 4 vCPUs (Intel Xeon).", "r²SCAN single point with independent-particle optics (10 atoms, 225 k-points, 1 k-point for the optics, 49 empty bands): 27 s on 4 vCPUs (Intel Xeon).", "Together these used 12 vCPU-minutes."]}}